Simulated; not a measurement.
{"formula": "Y5PdCu4", "space_group": "P4/mmm", "property": "orbital make-up of the electronic states", "method": {"name": "r²SCAN, with Löwdin's projections of the states", "program": "our DFT code", "known_error": "In our tests on 61 crystals, our DFT code and VASP agreed within 0.05 eV on a centre and 1 point on a share nine times in ten, but another choice of orbitals often changes a share by 10 to 60% of itself, and typically moves a centre by 0.1 eV, or by 0.3 for an early metal's d and 0.7 for a metal's p."}, "notes": ["Our DFT code projects the states on free atoms' orbitals, made orthogonal by Löwdin's method, and our own script averages over energy, so counts and shares are approximate.", "A shell's centre is the mean energy of the middle 80% of its filled states, over all its element's atoms, and its marks are the means around their 10% and 90% points. Its count includes its share of the bonds, so a formally empty shell has one too.", "Energies are from the Fermi level, and states are counted down to −12 eV, or −17 for Y 4d. A shell may have gaps between its marks, so its centre is a mean and needn't be a level. Weight in a distant band can pull a mark far out, and the centre too.", "Densities of states are of both spins, and are converged to about 5%, except beside narrow peaks and in dips. Those at the Fermi level are averaged over about 0.1 eV, so beside a steep edge they take in its tail.", "The rest of the states lies in shells that aren't named, such as most elements' outer s, or in no orbital, as between the atoms. Most metals' empty p shells aren't projected on, so their neighbours' counts and shares take in part of that weight.", "The d shell of Y is wide enough to take in part of the neighbours' states, so its weight in the filled states and at the Fermi level can be too high."], "values": {"filled_shells": {"Y 4d": {"electrons_per_atom": 2.2, "centre_eV": -2.05, "lower_mark_eV": -4.1, "upper_mark_eV": -0.3}, "Pd 4d": {"electrons_per_atom": 9.3, "centre_eV": -3.44, "lower_mark_eV": -4.1, "upper_mark_eV": -2.5}, "Cu 3d": {"electrons_per_atom": 9.7, "centre_eV": -3.14, "lower_mark_eV": -3.5, "upper_mark_eV": -2.7}}, "states_at_the_fermi_level_per_eV_per_atom": 0.61, "mean_states_per_eV_per_atom_in_ranges_from_the_fermi_level": {"−1.5 to 0 eV": 0.56, "−0.3 to 0 eV": 0.63, "0 to 0.3 eV": 0.59, "0 to 1.5 eV": 0.75}, "shares_at_the_fermi_level_percent": {"Y 4d": 62, "Cu 3d": 7, "Pd 4d": 3, "the rest": 28}, "states_at_the_fermi_level_per_eV_per_atom_of_its_element": {"Y 4d": 0.76, "Pd 4d": 0.2, "Cu 3d": 0.1}}, "structure": {"cell": {"a": 3.472, "c": 17.353}, "sites": [["Y", "1a", 0, 0, 0], ["Y", "2g", 0, 0, 0.1996], ["Y", "2g", 0, 0, 0.3988], ["Pd", "1d", 0.5, 0.5, 0.5], ["Cu", "2h", 0.5, 0.5, 0.0993], ["Cu", "2h", 0.5, 0.5, 0.2992]], "relaxed_in": "r²SCAN", "starting_structure": "a calculated one from the Alexandria database"}, "ground_state": {"method": "r²SCAN", "program": "our DFT code", "energy_above_hull_meV_per_atom": 30, "magnetic_order": "none"}, "notes_on_the_results": {"notes": ["Within 1.5 eV of the Fermi level the density of states, per eV and atom and averaged over about 0.1 eV, is highest (1.49) at +0.70 eV. It stays above half of that from +0.48 to +1.18 eV. Within 1.5 eV of the Fermi level it is lowest (0.29) at the lower end of that range."]}, "run_times": {"this_property": ["Our DFT code, r²SCAN single point with density of states (10 atoms, 300 k-points, 1,444-point k-mesh for the density of states): 23 s on 16 vCPUs (AMD EPYC)."]}}